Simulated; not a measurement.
{"title": "Selective deposition: H₂ [hydrogen] on what MoOCl₄ [tetrachlorooxomolybdenum] leaves on a disordered RuO₂ layer on Ru(0001), with 3.8 OH per nm² (a model of ruthenium's native oxide)", "notation": "A star marks what is bound to the surface. Where an atom is called the face's, it may be the fragment's.", "series": [{"series": "Selective deposition: H₂ [hydrogen] on what MoOCl₄ [tetrachlorooxomolybdenum] leaves on each surface", "what_changes": "the surface"}, {"series": "Selective deposition: H₂ [hydrogen] on what each precursor leaves on a disordered RuO₂ layer on Ru(0001), with 3.8 OH per nm² (a model of ruthenium's native oxide)", "what_changes": "the precursor"}, {"series": "Selective deposition: each co-reactant on what MoOCl₄ [tetrachlorooxomolybdenum] leaves on a disordered RuO₂ layer on Ru(0001), with 3.8 OH per nm² (a model of ruthenium's native oxide)", "what_changes": "the co-reactant"}], "method": {"slab": "The slab has 3 atomic layers of the metal, of which the lowest is held at the bulk's places, under 16 formula units of RuO₂ that a learned potential cooled from 1400 K. r²SCAN+rVV10 chose the places of three split water molecules, and then relaxed shaken forms and the potential's annealed ones, until 60 further shakes gained under 0.02 eV. It carries the product of the fastest first reaction that was found, O–H* + MoOCl₄ → O–MoOCl₃* + HCl. For this record DFT relaxed all but the 25 held atoms of the slab's 136 (MoRu₉₁H₅O₃₆Cl₃), in a periodic cell of 13.49 by 13.49 Å at 120° (1.57 nm²) that is 27.5 Å high.", "dft": "Plane-wave PAW DFT, with a cutoff of 540 eV (around which the plane waves fade out), the single k-point (0.25, 0.25), Gaussian smearing of 0.2 eV and a dipole correction. Each gas is one molecule in a box, at the same cutoff. Structures were converged on r²SCAN+rVV10's own forces, to 0.03 eV/Å unless a doubt says otherwise, by our optimiser, in which a learned potential only chooses the next point. Each energy is then a single point with a search for lower electronic states, magnetic ones included. The values in optB88-vdW, rev-vdW-DF2 and RPBE are such single points on r²SCAN+rVV10's structures, and not those methods' own minima or saddles. RPBE has no dispersion term, so can put a state that dispersion binds, as it does a large adsorbed molecule, far too high.", "search_for_poses": "The bound state is the lowest unreacted one that the searches for reactions met, so only places near the reacting sites were tried.", "search_for_reactions": "The sorts of reaction were chosen by rule, from the molecule's groups and the face's sites. Each was searched with the potential PET-MAD (PET-MAD-S 1.6, learned from r²SCAN without spin), with D3(BJ) added, from many docked starts at a few sites of each kind, by climbing from half-made bonds and by driving them. DFT followed the likeliest paths of the likeliest sorts, going by their tops and by how firmly their products are held. A product is its own path's, and a lower one may lie at another site. A saddle has a negative curvature in DFT, and was followed down on both sides. No barrier was searched for between the gas, the bound state and a path's own start. A lower path, or another reaction altogether, may exist.", "warnings": "The optimiser's points go through the program's interface for dynamics, which can warn of a trajectory's energy whenever the search jumps to an unrelated structure. A real change of electronic state at a given structure shows against its single point, and is then listed as a doubt.", "states": "All of these are r²SCAN+rVV10's, unless a key names another method. An atom's number is its place in the cell, and a bonded neighbour is any atom within about 1.3 times the sum of the covalent radii, which at a saddle can be a mere contact. Energies count from the surface before the step, with any arriving gas far away. An imaginary wavenumber is from DFT's curvature along a direction that the optimiser's model gave, so its size is a lower limit. Atoms' moments are Hirshfeld's. Where a molecule has no bound empty level, its LUMO is a state of its box. A d band's centre is taken from 10 eV below the Fermi level to 5 eV above. The dipole is the whole cell's, and is positive where its positive end is on top. Lists of vibrations hold the other atoms still, and so can give a smaller imaginary one. Positions are those of the molecule and the atoms that hold it, with the vacuum along +z."}, "known_errors": ["This method's transition states missed our check against measurements: r²SCAN+rVV10 put 18 of 19, mostly of small molecules on silicon and metals, lower against the gas than experiments do, and was off by 0.38 eV on average (76% of their mean size, or 3.7 decades in a rate at 250 °C), and rev-vdW-DF2 by 0.30 eV (59%). A second check judged r²SCAN+rVV10's mean errors by pass marks that we fixed beforehand. Its measurements are mostly of small molecules, and its desorptions mostly of weakly bound ones, near 200 K. The 55 free-energy barriers to desorption from metals were 22% off, mostly too high, which passes, but is no better than guessing one value for all (rev-vdW-DF2 was 30% off, mostly too low, and misses). Without Au and Ag r²SCAN+rVV10's error is 32%, which would miss. The 31 on bare oxides and graphite were 18% off, which passes (rev-vdW-DF2 was 29% off, and misses). The 20 prefactors of desorption were 1.5 decades off, mostly too high, which only just passes, but is no better than guessing one value for all. The 16 free-energy barriers to a first reaction on metals were 26% off, mostly too low, which misses (rev-vdW-DF2 was 26% off, mostly too low, and misses). The 14 free-energy barriers to a layer's decomposition on metals were 51% off, mostly too high, which misses, and is no better than guessing one value for all (rev-vdW-DF2 was 50% off, and misses). The worst was four times too high, in a perfect layer that left its fragments no free site, and 3 more layers gave no value. The 10 chances that a precursor reacts at a collision were 4.2 decades off, too high in 8, which misses, and is no better than guessing one value for all (rev-vdW-DF2 was 4.0 decades off, too high in 8, and misses). About half of those references are our estimates from the dose that saturates a face, whereas the calculation is for its best site. The 12 chances that H₂ or CH₄ reacts at a collision with a metal were 1.6 decades off, too high in 12, which passes (rev-vdW-DF2 was 1.0 decades off, too high in 10, and passes). The 43 full layers' densities were 27% off, which misses. On metals the outcome was right for 42 of 43 molecules that react on heating, and 18 of 27 that leave whole, which misses. Another 5 of its slowest cases hadn't ended. No rate was checked for a precursor of Mo, Ru or Hf, on a native oxide, or for any precursor on a layer.", "In r²SCAN+rVV10, 39 bound states moved by 0.02 eV on average (1% of the binding), and by 0.2 eV at most. The tops of 34 fastest reactions moved by 0.11 eV (11% of the barrier): four were lower by 0.1 to 0.5 eV, and three were higher, the worst by 0.8 and 1.2 eV. Once a slower reaction's top fell by 0.5 eV, which made it the fastest. Both searches share their potentials and their rules for sites, so they can miss the same path.", "Outside the rates, energies are electronic ones, extrapolated to no smearing, with no zero-point, thermal or entropy terms and no spin–orbit coupling. They hold for this slab and coverage, and the slab's size wasn't varied for this case.", "The face is one ideal slab, without steps, defects or impurities other than any that its description names, and it carries one such molecule in each cell.", "These are calculated steps on ideal slabs, and no forecast of whether or where a film grows, even where the methods agree. A rule that we built on such steps called 22 of 50 published cases of selective deposition rightly (44%), where always saying “no selectivity” gets 25."], "binding": {"value": {"quantity": "adsorption energy, which is negative where it binds. With its sign turned it's the barrier to desorption, if none lies in the way of adsorption", "eV": {"r²SCAN+rVV10": -0.13, "optB88-vdW": -0.11, "rev-vdW-DF2": -0.09, "RPBE": 0.1}, "agreement": "The slab's 3 methods with dispersion agree on the sign, and span 0.04 eV, or 31% of r²SCAN+rVV10's value. RPBE, without dispersion, has the opposite sign to r²SCAN+rVV10."}, "held_by": "no bond or hydrogen bond, going by distances", "shortest_distances_Å": {"its H to the face's Mo": 2.62}, "states": {"the surface alone": {"bonded_neighbours_Å": {"Mo132": "O133 1.75, O124 1.75, Cl135 2.31, Cl136 2.33, Cl134 2.43"}, "bader_charges_e": {"Mo132": 2.37}, "moments_muB": {"cell": -1.2, "Mo132": -0.03}, "work_function_eV": 5.84, "d_band_centres_from_the_fermi_level_eV": {"Mo132": -1.22}, "cell's_moment_by_method_muB": {"r²SCAN+rVV10": 1.2, "rev-vdW-DF2": 0.0, "optB88-vdW": 0.0, "RPBE": 0.0}, "dipole_e_Å": -0.5}, "the free molecule": {"bonded_neighbours_Å": {"H137": "H138 0.74", "H138": "H137 0.74"}, "bader_charges_e": {"H137": 0.0, "H138": 0.0}, "homo_lumo_gap_eV": {"r²SCAN+rVV10": 10.91}}, "the bound molecule": {"bonded_neighbours_Å": {"Mo132": "O133 1.75, O124 1.76, Cl135 2.32, Cl136 2.35, Cl134 2.41", "H137": "H138 0.75", "H138": "H137 0.75"}, "bader_charges_e": {"Mo132": 2.36, "H137": 0.01, "H138": 0.0, "sum over the atoms from the gas": 0.02}, "moments_muB": {"cell": -1.21, "Mo132": -0.02, "H137": 0.0, "H138": 0.0}, "work_function_eV": 5.79, "dipole_e_Å": -0.45}}, "vibrations": {"method": "r²SCAN+rVV10, harmonic, with imaginary wavenumbers written as negative", "moving_atoms": "H2", "zero_point_energy_less_the_reactants_eV": 0.08, "wavenumbers_per_cm": [4306, 593, 269, 263, 210, 152]}, "positions_Å": "O124 5.66 4.54 14.69; Mo132 4.88 3.28 15.64; O133 3.70 2.90 14.41; Cl134 6.48 1.60 14.99; Cl135 3.93 4.86 17.04; Cl136 4.51 1.73 17.36; H137 7.05 4.08 16.88; H138 6.79 3.62 17.41"}, "notes_on_the_binding": ["In optB88-vdW the atoms' moments differ much from r²SCAN+rVV10's in the surface alone and the bound molecule.", "In rev-vdW-DF2 the atoms' moments differ much from r²SCAN+rVV10's in the surface alone and the bound molecule.", "In RPBE the atoms' moments differ much from r²SCAN+rVV10's in the surface alone and the bound molecule."], "reactions": [{"sort": "transfer of its hydrogen to the fragment's Cl", "equation": "MoOCl₃* + H₂ → MoHOCl₂* + HCl", "reacting_bonds": {"where_the_path's_search_began": "at the grafted Mo, with the molecule's hydrogen going straight to the Cl", "bonds_to_form": ["H138–Cl136", "Mo132–H137"], "bonds_to_break": ["H137–H138"], "bonds_free_to_break_or_stay": ["Mo132–Cl136"]}, "outcome": "One saddle was found on the path.", "values": [{"quantity": "barrier, from the bound molecule to the highest saddle", "eV": {"r²SCAN+rVV10": 1.02, "optB88-vdW": 1.09, "rev-vdW-DF2": 1.04, "RPBE": 1.03}, "agreement": "The slab's 3 methods with dispersion span 0.07 eV, or 7% of r²SCAN+rVV10's value."}, {"quantity": "energy of the highest saddle, from the reactants apart", "eV": {"r²SCAN+rVV10": 0.89, "optB88-vdW": 0.99, "rev-vdW-DF2": 0.95, "RPBE": 1.13}, "agreement": "The slab's 3 methods with dispersion agree on the sign, and span 0.10 eV, or 11% of r²SCAN+rVV10's value. RPBE, without dispersion, has the same sign as r²SCAN+rVV10."}, {"quantity": "reaction energy with all the products on the surface, from the reactants apart", "eV": {"r²SCAN+rVV10": 0.76, "optB88-vdW": 0.83, "rev-vdW-DF2": 0.84, "RPBE": 0.93}, "agreement": "The slab's 3 methods with dispersion agree on the sign, and span 0.08 eV, or 11% of r²SCAN+rVV10's value. RPBE, without dispersion, has the same sign as r²SCAN+rVV10."}, {"quantity": "reaction energy with the by-product in the gas, from the reactants apart", "eV": {"r²SCAN+rVV10": 1.02, "optB88-vdW": 1.1, "rev-vdW-DF2": 1.04, "RPBE": 0.8}, "agreement": "The slab's 3 methods with dispersion agree on the sign, and span 0.08 eV, or 8% of r²SCAN+rVV10's value. RPBE, without dispersion, has the same sign as r²SCAN+rVV10."}, {"quantity": "desorption energy of the by-product, which includes the surface's relaxation afterwards, with no barrier searched for", "eV": {"r²SCAN+rVV10": 0.26, "optB88-vdW": 0.27, "rev-vdW-DF2": 0.2, "RPBE": -0.12}, "agreement": "The slab's 3 methods with dispersion agree on the sign, and span 0.07 eV, or 27% of r²SCAN+rVV10's value. RPBE, without dispersion, has the opposite sign to r²SCAN+rVV10."}], "notes": ["In optB88-vdW the atoms' moments differ much from r²SCAN+rVV10's in the surface before the step, the path's start, the saddle, the path's end and the surface after the step.", "In rev-vdW-DF2 the atoms' moments differ much from r²SCAN+rVV10's in the surface before the step, the path's start, the saddle, the path's end and the surface after the step.", "In RPBE the atoms' moments differ much from r²SCAN+rVV10's in the surface before the step, the path's start, the saddle, the path's end and the surface after the step."], "states": [{"state": "the path's start", "is": "a minimum", "energy_eV": -0.13, "lengths_Å": {"H138–Cl136": 2.96, "Mo132–H137": 2.62, "H137–H138": 0.75, "Mo132–Cl136": 2.35}, "bonded_neighbours_Å": {"Mo132": "O133 1.75, O124 1.76, Cl135 2.32, Cl136 2.35, Cl134 2.41", "Cl136": "Mo132 2.35", "H137": "H138 0.75", "H138": "H137 0.75"}, "bader_charges_e": {"Mo132": 2.36, "Cl136": -0.54, "H137": 0.01, "H138": 0.0, "sum over the atoms from the gas": 0.02}, "moments_muB": {"cell": -1.21, "Mo132": -0.02, "Cl136": 0.0, "H137": 0.0, "H138": 0.0}, "work_function_eV": 5.79, "dipole_e_Å": -0.45}, {"state": "the saddle", "is": "a saddle", "energy_eV": 0.89, "lengths_Å": {"H138–Cl136": 1.43, "Mo132–H137": 1.82, "H137–H138": 1.15, "Mo132–Cl136": 2.85}, "angles_deg": {"H137–H138–Cl136": 156, "Mo132–Cl136–H138": 50, "H138–H137–Mo132": 93, "Cl136–Mo132–H137": 61}, "imaginary_wavenumber_per_cm": 211, "bonded_neighbours_Å": {"Mo132": "O124 1.73, O133 1.78, H137 1.82, Cl135 2.29, Cl134 2.40, Cl136 2.85", "Cl136": "H138 1.43, Mo132 2.85", "H137": "Mo132 1.82", "H138": "Cl136 1.43"}, "bader_charges_e": {"Mo132": 2.3, "Cl136": -0.43, "H137": -0.32, "H138": 0.32}, "moments_muB": {"cell": -1.26, "Mo132": -0.02, "Cl136": 0.0, "H137": 0.0, "H138": 0.0}, "work_function_eV": 5.63, "dipole_e_Å": -0.31}, {"state": "the path's end", "is": "a minimum", "energy_eV": 0.76, "lengths_Å": {"H138–Cl136": 1.28, "Mo132–H137": 1.71, "H137–H138": 2.77, "Mo132–Cl136": 3.25}, "bonded_neighbours_Å": {"Mo132": "H137 1.71, O124 1.73, O133 1.78, Cl135 2.28, Cl134 2.41", "Cl136": "H138 1.28", "H137": "Mo132 1.71", "H138": "Cl136 1.28"}, "bader_charges_e": {"Mo132": 2.29, "Cl136": -0.28, "H137": -0.28, "H138": 0.31}, "moments_muB": {"cell": -1.25, "Mo132": -0.01, "Cl136": 0.0, "H137": 0.0, "H138": 0.0}, "work_function_eV": 5.22, "dipole_e_Å": 0.04}, {"state": "the surface after the step", "is": "a minimum", "lengths_Å": {"Mo132–H137": 1.7}, "bonded_neighbours_Å": {"Mo132": "H137 1.70, O124 1.73, O133 1.76, Cl135 2.27, Cl134 2.39", "H137": "Mo132 1.70"}, "bader_charges_e": {"Mo132": 2.28, "H137": -0.26}, "moments_muB": {"cell": -1.24, "Mo132": -0.01, "H137": 0.0}, "work_function_eV": 5.5, "cell's_moment_by_method_muB": {"r²SCAN+rVV10": 1.2, "rev-vdW-DF2": 0.0, "optB88-vdW": 0.0, "RPBE": 0.0}, "dipole_e_Å": -0.2}, {"state": "the leaving gas", "is": "a molecule of HCl", "lengths_Å": {"H138–Cl136": 1.28}, "bonded_neighbours_Å": {"Cl136": "H138 1.28", "H138": "Cl136 1.28"}, "bader_charges_e": {"Cl136": -0.29, "H138": 0.29}, "homo_lumo_gap_eV": {"r²SCAN+rVV10": 7.77}}], "vibrations_at_its_top": {"method": "r²SCAN+rVV10, harmonic, with imaginary wavenumbers written as negative", "moving_atoms": "H2ClO", "zero_point_energy_less_the_reactants_eV": 0.09, "wavenumbers_per_cm": [1726, 1311, 1078, 932, 840, 640, 535, 364, 304, 85, 72, -129]}, "positions_Å": {"the saddle": "O124 5.73 4.60 14.77; Mo132 4.92 3.33 15.63; O133 3.76 2.88 14.35; Cl134 6.49 1.61 15.03; Cl135 3.85 4.65 17.15; Cl136 3.60 1.13 16.88; H137 5.60 2.66 17.18; H138 4.77 1.87 17.28", "the surface after the step": "O124 5.87 4.66 14.90; Mo132 4.93 3.36 15.57; O133 3.74 2.79 14.40; Cl134 6.48 1.62 15.03; Cl135 3.72 4.43 17.17; H137 5.39 2.53 16.99"}}, {"sort": "transfer of its hydrogen to the fragment's O", "equation": "MoOCl₃* + H₂ → MoHCl₃(OH)*", "reacting_bonds": {"where_the_path's_search_began": "at the grafted Mo, with the molecule's hydrogen going straight to the O", "bonds_to_form": ["H138–O133", "Mo132–H137"], "bonds_to_break": ["H137–H138"]}, "outcome": "One saddle was found on the path.", "values": [{"quantity": "barrier, from the bound molecule to the highest saddle", "eV": {"r²SCAN+rVV10": 1.19, "optB88-vdW": 1.31, "rev-vdW-DF2": 1.25, "RPBE": 1.32}, "agreement": "The slab's 3 methods with dispersion span 0.12 eV, or 10% of r²SCAN+rVV10's value."}, {"quantity": "energy of the highest saddle, from the reactants apart", "eV": {"r²SCAN+rVV10": 1.07, "optB88-vdW": 1.21, "rev-vdW-DF2": 1.16, "RPBE": 1.42}, "agreement": "The slab's 3 methods with dispersion agree on the sign, and span 0.14 eV, or 13% of r²SCAN+rVV10's value. RPBE, without dispersion, has the same sign as r²SCAN+rVV10."}, {"quantity": "reaction energy with all the products on the surface, from the reactants apart", "eV": {"r²SCAN+rVV10": 0.24, "optB88-vdW": 0.39, "rev-vdW-DF2": 0.37, "RPBE": 0.59}, "agreement": "The slab's 3 methods with dispersion agree on the sign, and span 0.15 eV, or 63% of r²SCAN+rVV10's value. RPBE, without dispersion, has the same sign as r²SCAN+rVV10."}], "notes": ["In optB88-vdW the atoms' moments differ much from r²SCAN+rVV10's in the surface before the step, the path's start, the saddle and the path's end.", "In rev-vdW-DF2 the atoms' moments differ much from r²SCAN+rVV10's in the surface before the step, the path's start, the saddle and the path's end.", "In RPBE the atoms' moments differ much from r²SCAN+rVV10's in the surface before the step, the path's start, the saddle and the path's end."], "states": [{"state": "the saddle", "is": "a saddle", "energy_eV": 1.07, "lengths_Å": {"H138–O133": 1.27, "Mo132–H137": 1.95, "H137–H138": 0.97}, "angles_deg": {"H137–H138–O133": 148, "H138–H137–Mo132": 78}, "imaginary_wavenumber_per_cm": 1250, "bonded_neighbours_Å": {"Mo132": "O124 1.73, O133 2.07, H137 1.95, H138 1.99, Cl136 2.29, Cl135 2.30, Cl134 2.48", "O133": "Ru79 2.05, Mo132 2.07", "H137": "H138 0.97, Mo132 1.95", "H138": "H137 0.97, Mo132 1.99"}, "bader_charges_e": {"Mo132": 2.23, "O133": -1.07, "H137": -0.32, "H138": 0.39, "sum over the atoms from the gas": 0.07}, "moments_muB": {"cell": -1.45, "Mo132": -0.67, "O133": 0.01, "H137": 0.0, "H138": 0.0}, "work_function_eV": 6.04, "dipole_e_Å": -0.67}, {"state": "the path's end", "is": "a minimum", "energy_eV": 0.24, "lengths_Å": {"H138–O133": 0.97, "Mo132–H137": 1.74, "H137–H138": 2.07}, "bonded_neighbours_Å": {"Mo132": "H137 1.74, O124 1.76, O133 2.19, Cl136 2.26, Cl135 2.28, Cl134 2.46", "O133": "H138 0.97, Ru79 2.12, Mo132 2.19", "H137": "Mo132 1.74", "H138": "O133 0.97"}, "bader_charges_e": {"Mo132": 2.18, "O133": -1.14, "H137": -0.32, "H138": 0.59, "sum over the atoms from the gas": 0.27}, "moments_muB": {"cell": -1.6, "Mo132": -0.6, "O133": 0.0, "H137": 0.01, "H138": 0.0}, "work_function_eV": 6.02, "dipole_e_Å": -0.65}]}], "rates": {"about": "Rates are by transition-state theory, from each named method's energies on r²SCAN+rVV10's structures, with a value for each temperature. The spread is the range of the methods' logarithms. rev-vdW-DF2 and optB88-vdW are close kin, so their agreement shows little. Gases are ideal, with their translation, rigid rotation, symmetry number and spin. Calculated vibrations are r²SCAN+rVV10's harmonic ones, of the whole molecule and of the surface's light atoms that it engages. A small imaginary one counts as real, and any under 50 cm⁻¹ is raised to that. Estimated vibrations come from a rule of ours, which turns a gas's rigid motions into soft vibrations and is fitted to calculated ones, so their prefactors are only typical ones. On 919 calculated states, most of them outside that fit, it misses the free energy's thermal part by 12% on average (about 13-fold in a rate at 280 °C), and by far more with bulky ligands, so it's shifted to match a like calculated state where there is one. Where H₂ meets a precursor's fragment, the estimate for a top or an added product is instead the median of the like calculated ones, which misses those by 7% on average. Every site is taken to cover 0.2 nm², to match the calculated one, to ignore its neighbours and to trap each molecule that strikes it while it's empty. Desorption follows from that by detailed balance. “At once” marks a constant over kT/h, about 10¹³ s⁻¹, where this theory fails and no spread is given. A reaction's rate is how fast an unreacted site is converted for good, if that were its only reaction. A product can fall back until its by-product leaves, or until a further step uses it up, which is assumed to take a second. Only the time that a site spends unreacted is counted, so a rate can exceed that step's. The rate includes the wait for a molecule, so it can't exceed the collisions, and methods that all reach that limit may still differ on the barrier. Tunnelling, other conformers and a weakly bound molecule's free gliding are left out, so the spread isn't the whole error. These are single steps on an ideal face, and not rates of growth.", "celsius": [150, 250, 350, 450], "gas_pressure_Pa": 10, "log10_collisions_with_a_site_per_second": [5.3, 5.2, 5.2, 5.1], "the_whole_molecule": {"vibrations": "calculated", "entropy_of_adsorption_J_per_mol_K_at_250_C_and_1_bar": -91, "desorption": {"log10_rate_constant_per_second": {"r²SCAN+rVV10": ["at once", "at once", "at once", "at once"], "rev-vdW-DF2": ["at once", "at once", "at once", "at once"], "optB88-vdW": ["at once", "at once", "at once", "at once"]}}, "log10_share_of_sites_taken_if_it_did_not_react": {"r²SCAN+rVV10": [-8.1, -8.3, -8.3, -8.4], "rev-vdW-DF2": [-8.6, -8.6, -8.7, -8.6], "optB88-vdW": [-8.4, -8.5, -8.5, -8.5], "spread": [0.5, 0.3, 0.4, 0.2]}}, "reactions": [{"equation": "MoOCl₃* + H₂ → MoHOCl₂* + HCl", "vibrations": "calculated", "over_its_transition_state_from_the_bound_molecule": {"log10_prefactor_per_second_at_250_C": 10.9, "arrhenius_activation_energy_eV_at_250_C": {"r²SCAN+rVV10": 0.96, "rev-vdW-DF2": 0.97, "optB88-vdW": 1.03}, "log10_rate_constant_per_second": {"r²SCAN+rVV10": [-0.5, 1.7, 3.2, 4.2], "rev-vdW-DF2": [-0.7, 1.6, 3.1, 4.1], "optB88-vdW": [-1.3, 1.0, 2.6, 3.7], "spread": [0.8, 0.7, 0.6, 0.5]}}, "log10_reverse_rate_constant_per_second": {"r²SCAN+rVV10": [9.9, 10.0, 10.1, 10.2], "rev-vdW-DF2": [10.1, 10.2, 10.3, 10.3], "optB88-vdW": [9.6, 9.8, 9.9, 10.0], "spread": [0.5, 0.4, 0.4, 0.3]}, "desorption_of_its_by_product": {"log10_prefactor_per_second_at_250_C": 13.6, "arrhenius_activation_energy_eV_at_250_C": {"r²SCAN+rVV10": 0.17, "rev-vdW-DF2": 0.11, "optB88-vdW": 0.18}, "log10_rate_constant_per_second": {"r²SCAN+rVV10": [11.5, 11.9, 12.1, 12.3], "rev-vdW-DF2": [12.2, 12.5, 12.6, 12.7], "optB88-vdW": [11.4, 11.8, 12.1, 12.3], "spread": [0.8, 0.7, 0.5, 0.4]}}, "log10_chance_that_a_colliding_molecule_reacts_before_it_leaves": {"r²SCAN+rVV10": [-13.9, -11.8, -10.3, -9.3], "rev-vdW-DF2": [-14.5, -12.3, -10.8, -9.7], "optB88-vdW": [-15.0, -12.6, -11.1, -9.9], "spread": [1.1, 0.8, 0.8, 0.6]}, "log10_rate_per_site_per_second_if_it_were_the_only_reaction": {"r²SCAN+rVV10": [-8.6, -6.6, -5.2, -4.1], "rev-vdW-DF2": [-9.3, -7.1, -5.6, -4.5], "optB88-vdW": [-9.7, -7.4, -5.9, -4.8], "spread": [1.1, 0.8, 0.7, 0.7]}}, {"equation": "MoOCl₃* + H₂ → MoHCl₃(OH)*", "note": "By r²SCAN+rVV10 at 150 °C its product mostly falls back, so its rate rests on the assumed further step, and would be higher if that is quicker.", "vibrations": "calculated and estimated", "over_its_transition_state_from_the_bound_molecule": {"log10_prefactor_per_second_at_250_C": 11.3, "log10_rate_constant_per_second": {"r²SCAN+rVV10": [-2.5, 0.1, 1.9, 3.2], "rev-vdW-DF2": [-3.2, -0.4, 1.5, 2.8], "optB88-vdW": [-4.0, -1.1, 0.9, 2.4], "spread": [1.5, 1.2, 1.0, 0.8]}}, "log10_rate_per_site_per_second_if_it_were_the_only_reaction": {"r²SCAN+rVV10": [-15.2, -14.3, -13.7, -13.3], "rev-vdW-DF2": [-16.7, -15.5, -14.8, -14.2], "optB88-vdW": [-16.9, -15.7, -14.9, -14.3], "spread": [1.7, 1.4, 1.2, 1.0]}}]}, "notes_on_the_results": {"doubts": ["This is one patch of 1.6 nm², whose sites differ from each other and from other patches', and it has many forms of much the same energy. Its thickness and oxygen content were set, and not calculated. In r²SCAN+rVV10 some of its Ru have weak moments, which weren't checked against a measurement.", "The fragment is taken as given. By r²SCAN+rVV10 at 250 °C and 10 Pa it forms at 10^4.1 s⁻¹ for each site."]}, "run_times": ["r²SCAN+rVV10 relaxation, with the learned potential PET-MAD choosing the steps, 6 runs (136 to 138 atoms): 1,076 to 12,312 s each on 16 vCPUs (AMD EPYC, Intel Xeon).", "r²SCAN+rVV10 single point, with a search for lower electronic states, 15 runs (136 to 138 atoms): 995 to 5,085 s each on 16 vCPUs (AMD EPYC, Intel Xeon).", "r²SCAN+rVV10 relaxation of a molecule in the DFT code, with the learned potential PET-MAD choosing the steps, 2 runs (2 atoms): 13 to 37 s each on 8 vCPUs (AMD EPYC, Intel Xeon).", "r²SCAN+rVV10 single point of a molecule in the DFT code, with a search for lower electronic states, 2 runs (2 atoms): 18 to 32 s each on 8 vCPUs (AMD EPYC, Intel Xeon).", "search for the step's paths with the learned potential PET-MAD and D3(BJ), 2 runs (138 atoms): 2,762 to 4,914 s each on 16 vCPUs (AMD EPYC, Intel Xeon).", "r²SCAN+rVV10 search for saddles and their ends in the DFT code, with the learned potential PET-MAD choosing the steps, 3 runs (138 atoms): 7,842 to 16,837 s each on 16 vCPUs (AMD EPYC, Intel Xeon).", "a run of the DFT code that needed more memory, 4 runs (136 to 138 atoms): 3,382 to 10,949 s each on 16 vCPUs (AMD EPYC, Intel Xeon).", "r²SCAN+rVV10 relaxation, with the learned potential PET-MAD choosing the steps, 3 runs (136 to 138 atoms): 1,670 to 2,871 s each on 32 vCPUs (AMD EPYC, Intel Xeon).", "anneals by molecular dynamics, and relaxations with a learned potential, and not DFT, 2 runs (136 to 138 atoms): 38 to 48 s each on one shared H100.", "rev-vdW-DF2 single point of a molecule in the DFT code, with a search for lower electronic states, 2 runs (2 atoms): 10 to 43 s each on 8 vCPUs (AMD EPYC, Intel Xeon).", "optB88-vdW single point of a molecule in the DFT code, with a search for lower electronic states, 2 runs (2 atoms): 10 to 42 s each on 8 vCPUs (AMD EPYC, Intel Xeon).", "RPBE single point of a molecule in the DFT code, with a search for lower electronic states, 2 runs (2 atoms): 6 to 23 s each on 8 vCPUs (AMD EPYC, Intel Xeon).", "rev-vdW-DF2 single point, with a search for lower electronic states (136 atoms): 1,049 s on 16 vCPUs (Intel Xeon).", "optB88-vdW single point, with a search for lower electronic states (136 atoms): 744 s on 16 vCPUs (Intel Xeon).", "RPBE single point, with a search for lower electronic states (136 atoms): 1,370 s on 16 vCPUs (Intel Xeon).", "rev-vdW-DF2 single points on 4 structures in the DFT code, with a search for lower electronic states (138 atoms): 2,662 s on 16 vCPUs (Intel Xeon).", "optB88-vdW single points on 4 structures in the DFT code, with a search for lower electronic states (138 atoms): 3,383 s on 16 vCPUs (Intel Xeon).", "RPBE single points on 4 structures in the DFT code, with a search for lower electronic states (138 atoms): 2,953 s on 16 vCPUs (AMD EPYC).", "rev-vdW-DF2 single points on 3 structures in the DFT code, with a search for lower electronic states (138 atoms): 3,475 s on 16 vCPUs (Intel Xeon).", "optB88-vdW single points on 3 structures in the DFT code, with a search for lower electronic states (138 atoms): 3,372 s on 16 vCPUs (Intel Xeon).", "RPBE single points on 3 structures in the DFT code, with a search for lower electronic states (138 atoms): 4,343 s on 16 vCPUs (Intel Xeon).", "r²SCAN+rVV10 force constants by finite differences in the DFT code, 5 runs (136 to 138 atoms): 2,098 to 7,058 s each on 16 vCPUs (Intel Xeon).", "r²SCAN+rVV10 force constants by finite differences in the DFT code, 2 runs (2 atoms): 25 to 80 s each on 8 vCPUs (AMD EPYC, Intel Xeon).", "r²SCAN+rVV10 force constants by finite differences in the DFT code (136 atoms): 1,228 s on 32 vCPUs (Intel Xeon)."]}